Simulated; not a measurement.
{"formula": "SrPd2Si2", "space_group": "I4/mmm", "property": "phonon-limited electrical resistivity", "method": {"name": "Harmonic phonons and their coupling to the electrons by linear response in r²SCAN, without spin–orbit coupling, and then the Boltzmann equation, whose result our own script scales to the converged plasma energy", "program": "dft", "known_error": "In our tests it gave 0.35 to 1.6 times the measured resistivities of 37 compounds, and typically 0.85 times."}, "notes": ["The mesh of phonons stands for a supercell 12 Å wide. The electrons' smearing of 0.4 eV, with which the phonons were calculated, can hide a weak charge-density wave. For the sums over the Fermi surface, the phonons and their coupling were interpolated onto a much denser mesh.", "The resistivity that is given without an axis is the inverse of the conductivity's mean over directions, the mean free path is a mean too, and the plasma energy a root mean square.", "Spin fluctuations are left out, and if they are strong here they would add to the resistivity.", "In our tests on 20 superconductors, λ in r²SCAN was typically 1.5 times the value inferred from experiment."], "caution": "Some of these results are doubtful; see the notes after them.", "structure": {"cell": {"a": 4.313, "c": 9.949}, "sites": [["Sr", "2a", 0, 0, 0], ["Pd", "4d", 0, 0.5, 0.25], ["Si", "4e", 0, 0, 0.3733]], "relaxed_in": "r²SCAN", "starting_structure": "a calculated one from the Materials Project"}, "values": {"resistivity_300K_microohm_cm": 23, "resistivity_by_axis_300K_microohm_cm": {"a": 26, "c": 19}, "resistivity_rise_300K_percent_per_K": 0.36, "resistivity_77K_microohm_cm": 3.9, "resistivity_of_8nm_wire_along_best_of_three_axes_300K_microohm_cm": 29, "current_weighted_mean_free_path_300K_nm": 5.4, "drude_lifetime_300K_fs": 7.2, "electronic_thermal_conductivity_by_wiedemann_franz_300K_W_per_m_K": 31, "plasma_energy_eV": 5.4, "plasma_energy_by_axis_eV": {"a": 5.3, "c": 5.6}, "root_mean_square_fermi_speed_1e6_m_per_s": 0.62, "states_of_both_spins_at_fermi_level_per_eV_per_atom": 0.54, "electron_phonon_coupling_lambda": 0.57, "transport_electron_phonon_coupling": 0.61, "phonon_energy_below_which_half_of_the_transport_coupling_lies_meV": 12, "phonon_energy_below_which_half_of_the_resistivity_at_77K_lies_meV": 10}, "ground_state": {"method": "r²SCAN", "program": "dft", "energy_above_hull_meV_per_atom": 0, "magnetic_order": "none"}, "notes_on_the_results": {"notes": ["In μΩ cm, the resistivity is 1207 times the transport coupling, λ_tr, over the square of the plasma energy in eV, times 0.95 for how fully 300 K excites the phonons, and times 0.97 for the rest: the current favours the states that scatter least, and the bands change within kT of the Fermi level. The rise with temperature and the value at 77 K are by Ziman's formula, which at 77 K lay 10 to 80% above the full Boltzmann equation in our tests.", "The wire is a square one along c, the best of three directions at right angles, whose walls scatter every electron diffusely. Wires in other directions may differ: in our two tests on cubic metals, they gave up to 7% more in NiAl, and about twice as much in ReO₃.", "The mean free path isn't scaled to the converged plasma energy, and its convergence with the mesh for the Fermi surface wasn't checked. With an eighth of the points on the mesh for the Fermi surface, the resistivity comes out within 1%, and the wire's differs by 3%. The full mesh's density of states is within 3% of the converged one. The phonons' own mesh wasn't refined. At q = (0.5, 0, 0.5) in the reciprocal axes of the cell that is given, where a distortion would double the primitive cell, the phonons are merely interpolated, so an instability there could be missed."]}, "run_times": {"this_property": ["r²SCAN single point, 2 runs (5 atoms): 7 s (128 k-points) and 11 s (972 k-points) on 4 vCPUs (AMD EPYC).", "r²SCAN relaxation (5 atoms, 400 k-points, 2 steps): 10 s on 4 vCPUs (AMD EPYC).", "r²SCAN DFPT electron–phonon coupling with its ground state, Boltzmann resistivity and Eliashberg equations (5 atoms, 432 k-points, 16-point q-mesh, 8,192-point fine k- and q-mesh): 39 min on 16 vCPUs (AMD EPYC).", "Together these used 10 vCPU-hours."]}}